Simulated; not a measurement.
{"material": "amorphous SiO₂/largely crystalline HfO₂ with an oxide layer of 75% V and 25% Sr", "family": "dipole layers between amorphous silica and largely crystalline hafnia", "design": {"dopant": "V", "codopant": "Sr", "share": 25}, "added_cations_1e14_per_cm2": {"Sr": 1.81, "V": 5.44}, "method": "Learned potentials made this structure. NEP89 quenched the two films, and PET-MAD relaxed them, and then, with every mass set to 25 u, melted the middle of the stack at 5000 K, held it at 3200 K for 4.5 ps, cooled it to 1400 K in 9 ps and then to 100 K, and relaxed it. r²SCAN at 500 eV (PAW, Γ point, dipole correction) then relaxed it for up to 12 steps, towards 0.12 eV/Å. Atoms tagged 0 stayed where the potentials put them, and those tagged 2 moved as one body. The undoped stacks' and crystalline oxides' values were calculated beforehand in the DFT code, with the same PAW files. A threshold shift is the vacuum step of a blank, which is the same stack with a layer of HfO₂, less this stack's.", "check_against_measurements": "This method missed its check: for six elements, differences between mean shifts were 0.32 V off, where 0.25 was allowed and predicting no change gives 0.44. That supports a large change's direction, and not its size. The other quantities are unchecked. Measured with Sr alone, in other stacks: the most negative of five caps of unknown dose (Kirsch et al., Applied Physics Letters, 2008), whose shifts were 0.25 to 0.6 V in size (Sivasubramani et al., VLSI Symposium 2007). No measured shift was compared for V.", "limits": "There is no silicon channel, gate metal or fixed charge, and the layer was put at the interface by hand. The potentials have no explicit long-range electrostatics. PET-MAD's energies favour large dipoles more than r²SCAN's do, so it probably exaggerates differences between layers. The slab's free faces can set its gap. The melt's height is fixed by an assumed volume for each oxide, which the added thickness mostly repeats.", "note": "This is one small glass. Its step scatters from glass to glass by 0.6 to 1.2 V, depending on the layer, so only the mean of many is a prediction. A state's shares are as the DFT code divides it among the atoms, and another division would give other shares.", "zero_of_the_shifts": "The blank only adds HfO₂ to HfO₂, which should shift nothing, yet its vacuum step lies 0.26 ± 0.05 V from that of the stack with no layer, for an unknown cause. So the zero of these shifts is unsure by about that much, and those from the blank were mostly more negative than the measured ones.", "threshold_shift_of_all_cells_V": {"mean": -0.378, "standard_error": 0.071, "cells": 126, "mean_from_the_stack_with_no_layer": -0.111}, "r2SCAN": {"vacuum_step_hafnia_less_silica_eV": -1.288, "slab_gap_eV": 2.392, "highest_filled_state_shares": {"O": 0.95, "Si": 0.0, "Hf": 0.05, "V": 0.0, "Sr": 0.0}, "lowest_empty_state_shares": {"O": 0.27, "Si": 0.01, "Hf": 0.01, "V": 0.71, "Sr": 0.0}, "threshold_shift_V": -0.541, "largest_force_left_eV_per_angstrom": 0.076, "dopants": {"Sr": {"effective_coordination_number": 5.23, "oxygen_bond_angstrom": 2.592, "share_of_its_oxygens_on_Si": 0.09, "share_of_its_oxygens_on_Hf": 0.64}, "V": {"effective_coordination_number": 3.77, "oxygen_bond_angstrom": 1.709, "share_of_its_oxygens_on_Si": 0.24, "share_of_its_oxygens_on_Hf": 0.38}}, "Si_O_Si_bridges": 45, "oxygens_on_one_Si": 6, "O_O_bonds": 0}, "structure_from_the_learned_potentials": {"cell_angstrom": [10.5, 10.5, 30.0], "elements": "O O Si O O Si O O O O Si Si O Si O O Si Si Si O Si O O O Si Si O O O O Si Si O O O O Si O O O O O Si O Si Si O Si O O O O Si O O O O O O O O Si O Si Si Si O O Si O O O O O Hf O O O O O O Hf Hf Hf Hf O Hf Hf O O O O O O O Hf O Hf O O O O O O Hf O Hf Hf O O Hf O Hf O O O O O Hf Hf Hf O O Hf O O O Hf O O O Hf Hf O O Hf O O O O Hf Hf O O V O V V O O O O V O O O O O O O O O V Sr O V O Sr O", "tags": "1001110011011110011100101001010001101000000101000011000101100111111101012112212121111221111122222121122112221122212211111111222211122122121122221111111111111111111111111", "positions_angstrom": [[10.189, 5.504, 10.532], [4.109, 6.675, 7.538], [1.584, 4.051, 8.062], [9.486, 9.828, 11.904], [7.343, 5.907, 10.965], [0.966, 4.555, 10.918], [2.352, 7.379, 5.785], [8.678, 5.124, 7.679], [3.746, 1.86, 10.317], [8.702, 3.374, 9.745], [1.629, 8.667, 6.506], [8.882, 5.778, 11.511], [9.996, 0.07, 14.875], [1.766, 9.266, 9.546], [6.941, 10.112, 12.516], [1.655, 8.47, 8.132], [7.398, 9.168, 8.595], [0.97, 9.82, 14.509], [8.114, 0.006, 11.468], [3.801, 3.619, 12.46], [3.836, 0.393, 6.363], [2.869, 3.189, 7.594], [3.71, 7.649, 15.914], [0.127, 3.354, 7.897], [3.554, 5.241, 12.291], [7.943, 5.652, 6.315], [7.91, 9.407, 5.495], [0.845, 8.504, 10.636], [6.96, 10.434, 7.674], [0.822, 8.778, 13.262], [5.672, 6.67, 7.958], [6.789, 10.482, 6.054], [5.194, 10.15, 5.813], [1.58, 0.413, 9.264], [2.039, 0.47, 14.477], [5.534, 3.272, 6.72], [10.39, 8.507, 11.969], [0.074, 8.82, 6.018], [6.182, 8.06, 8.654], [6.534, 6.389, 6.627], [7.602, 4.289, 5.442], [2.514, 9.981, 6.112], [3.943, 3.288, 6.364], [3.343, 9.565, 10.013], [9.007, 8.393, 6.22], [5.558, 0.014, 13.246], [3.984, 0.674, 7.969], [2.973, 6.073, 6.532], [8.116, 2.613, 7.345], [3.692, 1.853, 5.61], [0.301, 3.112, 11.367], [1.877, 4.305, 9.626], [9.042, 3.619, 8.193], [3.614, 4.779, 5.71], [7.008, 1.477, 5.409], [4.635, 5.759, 11.183], [8.846, 6.849, 5.668], [1.964, 5.333, 11.948], [8.728, 4.291, 12.249], [8.65, 8.45, 7.819], [5.913, 5.393, 8.926], [3.235, 0.624, 9.405], [8.43, 1.611, 11.571], [9.159, 3.027, 11.272], [4.621, 2.565, 11.504], [5.977, 5.108, 10.514], [9.374, 7.227, 12.093], [5.835, 3.49, 10.861], [7.038, 2.917, 6.179], [7.725, 9.846, 10.028], [1.665, 5.462, 7.284], [5.023, 1.307, 12.435], [0.445, 5.963, 24.584], [7.813, 1.115, 16.433], [2.657, 4.235, 20.379], [8.085, 7.704, 22.576], [5.365, 0.709, 22.771], [9.216, 0.771, 19.057], [8.129, 2.453, 24.53], [1.441, 9.378, 20.7], [0.44, 2.463, 24.589], [5.34, 9.491, 19.25], [2.661, 7.746, 20.414], [10.449, 5.795, 19.111], [5.254, 6.092, 19.061], [0.438, 9.466, 24.591], [6.837, 4.204, 24.157], [7.902, 7.683, 20.468], [9.221, 9.458, 20.907], [4.01, 0.665, 19.161], [6.716, 5.805, 20.405], [6.231, 5.928, 17.208], [8.085, 4.202, 22.572], [8.129, 9.45, 24.536], [5.364, 4.209, 22.767], [1.587, 7.714, 24.162], [0.114, 0.711, 22.773], [2.553, 0.685, 20.5], [2.835, 7.72, 22.575], [3.964, 2.522, 20.896], [6.503, 0.709, 18.883], [8.085, 0.701, 22.577], [5.364, 7.712, 22.769], [9.246, 2.461, 20.93], [5.201, 2.36, 19.221], [0.112, 7.714, 22.775], [4.249, 2.46, 23.056], [6.836, 7.705, 24.16], [6.099, 7.375, 14.733], [6.698, 3.641, 18.438], [1.585, 0.714, 24.165], [8.134, 5.948, 24.53], [9.5, 2.458, 23.059], [6.659, 2.481, 20.701], [5.688, 2.457, 24.584], [2.88, 9.465, 24.535], [4.021, 7.739, 18.827], [9.268, 4.13, 18.991], [7.887, 4.117, 20.449], [10.456, 9.528, 19.248], [0.066, 2.426, 19.23], [6.577, 7.815, 18.913], [4.007, 9.369, 20.912], [7.823, 0.731, 20.486], [2.836, 4.212, 22.571], [2.886, 5.964, 24.526], [2.883, 2.467, 24.533], [9.502, 5.958, 23.058], [1.49, 6.056, 20.434], [9.358, 7.67, 19.059], [9.654, 9.605, 17.235], [9.498, 9.461, 23.062], [6.834, 0.704, 24.162], [6.72, 9.478, 20.743], [5.692, 5.958, 24.581], [4.252, 5.961, 23.053], [9.214, 5.895, 20.898], [0.114, 4.209, 22.773], [3.999, 6.032, 20.856], [1.476, 2.489, 20.704], [1.59, 4.212, 24.16], [4.248, 9.461, 23.06], [5.687, 9.457, 24.588], [2.835, 0.718, 22.578], [4.561, 7.638, 14.384], [1.209, 0.684, 18.963], [9.858, 5.13, 15.66], [9.481, 0.612, 16.461], [9.327, 6.346, 14.706], [2.985, 9.938, 17.127], [4.931, 1.732, 17.06], [3.843, 6.22, 13.56], [2.435, 8.472, 16.951], [5.64, 3.768, 15.755], [5.813, 9.577, 17.042], [0.668, 4.234, 15.128], [5.802, 0.537, 14.768], [10.18, 6.023, 17.135], [1.22, 8.706, 15.738], [10.5, 1.877, 16.969], [1.289, 4.117, 18.796], [4.6, 9.183, 13.443], [6.063, 0.641, 16.486], [2.258, 2.413, 15.733], [8.323, 4.227, 16.044], [6.743, 4.322, 16.77], [4.166, 4.257, 18.94], [8.023, 7.662, 16.641], [1.475, 8.042, 18.469]]}, "structure_after_r2SCAN": {"cell_angstrom": [10.5, 10.5, 30.0], "elements": "O O Si O O Si O O O O Si Si O Si O O Si Si Si O Si O O O Si Si O O O O Si Si O O O O Si O O O O O Si O Si Si O Si O O O O Si O O O O O O O O Si O Si Si Si O O Si O O O O O Hf O O O O O O Hf Hf Hf Hf O Hf Hf O O O O O O O Hf O Hf O O O O O O Hf O Hf Hf O O Hf O Hf O O O O O Hf Hf Hf O O Hf O O O Hf O O O Hf Hf O O Hf O O O O Hf Hf O O V O V V O O O O V O O O O O O O O O V Sr O V O Sr O", "tags": "1001110011011110011100101001010001101000000101000011000101100111111101012112212121111221111122222121122112221122212211111111222211122122121122221111111111111111111111111", "positions_angstrom": [[10.231, 5.473, 10.594], [4.109, 6.675, 7.538], [1.584, 4.051, 8.062], [9.6, 9.812, 11.859], [7.351, 5.826, 10.969], [0.997, 4.5, 10.944], [2.352, 7.379, 5.785], [8.678, 5.124, 7.679], [3.772, 1.802, 10.329], [8.717, 3.374, 9.747], [1.629, 8.667, 6.506], [8.888, 5.725, 11.525], [10.239, -0.126, 14.838], [1.781, 9.235, 9.548], [7.081, 10.012, 12.515], [1.655, 8.47, 8.132], [7.398, 9.168, 8.595], [1.177, 9.61, 14.397], [8.207, -0.037, 11.449], [3.896, 3.495, 12.49], [3.836, 0.393, 6.363], [2.869, 3.189, 7.594], [4.051, 7.514, 15.854], [0.127, 3.354, 7.897], [3.612, 5.108, 12.307], [7.943, 5.652, 6.315], [7.91, 9.407, 5.495], [0.852, 8.417, 10.579], [6.96, 10.434, 7.674], [0.883, 8.579, 13.18], [5.672, 6.67, 7.958], [6.789, 10.482, 6.054], [5.194, 10.15, 5.813], [1.593, 0.384, 9.294], [2.275, 0.223, 14.289], [5.534, 3.272, 6.72], [10.408, 8.427, 11.91], [0.074, 8.82, 6.018], [6.182, 8.06, 8.654], [6.534, 6.389, 6.627], [7.602, 4.289, 5.442], [2.514, 9.981, 6.112], [3.943, 3.288, 6.364], [3.363, 9.52, 9.996], [9.007, 8.393, 6.22], [5.676, -0.11, 13.198], [3.984, 0.674, 7.969], [2.973, 6.073, 6.532], [8.116, 2.613, 7.345], [3.692, 1.853, 5.61], [0.321, 3.059, 11.365], [1.881, 4.293, 9.627], [9.042, 3.619, 8.193], [3.614, 4.779, 5.71], [7.008, 1.477, 5.409], [4.635, 5.644, 11.162], [8.846, 6.849, 5.668], [2.02, 5.205, 11.997], [8.745, 4.237, 12.258], [8.65, 8.45, 7.819], [5.913, 5.393, 8.926], [3.248, 0.583, 9.409], [8.469, 1.569, 11.551], [9.181, 2.992, 11.265], [4.697, 2.465, 11.494], [5.992, 5.034, 10.495], [9.313, 7.215, 12.058], [5.881, 3.41, 10.828], [7.038, 2.917, 6.179], [7.769, 9.826, 10.018], [1.665, 5.462, 7.284], [5.128, 1.178, 12.381], [0.817, 5.647, 24.476], [8.077, 0.83, 16.344], [3.044, 3.932, 20.272], [8.457, 7.388, 22.467], [5.737, 0.393, 22.662], [9.558, 0.468, 18.916], [8.502, 2.137, 24.422], [1.804, 9.061, 20.608], [0.812, 2.147, 24.481], [5.705, 9.177, 19.157], [3.045, 7.451, 20.312], [10.824, 5.478, 19.008], [5.633, 5.793, 18.932], [0.81, 9.15, 24.483], [7.21, 3.888, 24.049], [8.278, 7.369, 20.351], [9.591, 9.154, 20.79], [4.369, 0.341, 19.084], [7.1, 5.495, 20.264], [6.638, 5.57, 17.087], [8.457, 3.886, 22.464], [8.502, 9.134, 24.428], [5.736, 3.893, 22.659], [1.959, 7.398, 24.054], [0.487, 0.395, 22.665], [2.907, 0.377, 20.406], [3.207, 7.404, 22.467], [4.331, 2.22, 20.794], [6.852, 0.399, 18.788], [8.457, 0.385, 22.469], [5.736, 7.396, 22.661], [9.62, 2.143, 20.815], [5.566, 2.052, 19.14], [0.485, 7.398, 22.667], [4.621, 2.144, 22.948], [7.208, 7.389, 24.052], [6.358, 7.167, 14.575], [7.104, 3.29, 18.341], [1.957, 0.398, 24.057], [8.506, 5.632, 24.422], [9.873, 2.142, 22.951], [7.032, 2.17, 20.618], [6.06, 2.141, 24.476], [3.253, 9.149, 24.427], [4.405, 7.436, 18.73], [9.641, 3.833, 18.882], [8.26, 3.8, 20.348], [10.821, 9.22, 19.143], [0.437, 2.126, 19.136], [6.965, 7.516, 18.772], [4.385, 9.049, 20.814], [8.187, 0.419, 20.375], [3.208, 3.896, 22.463], [3.258, 5.648, 24.417], [3.255, 2.151, 24.425], [9.875, 5.642, 22.95], [1.874, 5.769, 20.292], [9.739, 7.351, 18.949], [9.98, 9.309, 17.136], [9.871, 9.145, 22.954], [7.206, 0.388, 24.054], [7.095, 9.154, 20.637], [6.064, 5.642, 24.473], [4.625, 5.645, 22.945], [9.59, 5.584, 20.792], [0.487, 3.893, 22.665], [4.382, 5.72, 20.744], [1.851, 2.188, 20.606], [1.962, 3.896, 24.052], [4.62, 9.145, 22.952], [6.06, 9.141, 24.48], [3.208, 0.402, 22.47], [4.811, 7.472, 14.294], [1.558, 0.377, 18.883], [10.304, 4.862, 15.563], [9.759, 0.357, 16.448], [9.722, 6.04, 14.581], [3.206, 9.815, 16.951], [5.21, 1.515, 17.039], [3.98, 6.068, 13.568], [2.718, 8.32, 16.801], [6.207, 3.356, 15.614], [6.063, 9.342, 16.936], [1.106, 3.967, 15.021], [5.917, 0.394, 14.722], [10.649, 5.762, 17.025], [1.495, 8.474, 15.589], [10.833, 1.599, 16.909], [1.674, 3.8, 18.696], [4.772, 9.019, 13.372], [6.316, 0.414, 16.415], [2.602, 2.085, 15.644], [8.832, 3.911, 16.025], [7.217, 3.969, 16.685], [4.556, 3.954, 18.839], [8.363, 7.366, 16.493], [1.863, 7.843, 18.332]]}, "run_times": ["melt and quench of 2 cells with the learned potential PET-MAD, 64 runs (169 atoms): 2,301 to 7,429 s each on 4 vCPUs (AMD EPYC, Intel Xeon).", "r²SCAN relaxation, 128 runs (169 atoms): 111 to 795 s each on 16 vCPUs (AMD EPYC, Intel Xeon).", "HSE06 single point, 4 runs (169 atoms): 723 to 1,147 s each on 16 vCPUs (AMD EPYC, Intel Xeon)."]}